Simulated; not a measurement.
{"formula": "CoTiO3", "space_group": "R-3", "property": "the electronic and static permittivities, Born charges and optical vibrations at Γ", "method": {"name": "the dielectric response, starting from the crystal as relaxed in PBE0", "program": "our DFT code", "run_in": "PBE0", "as_run": ["Our DFT code calculated the response to a field and the vibrations at Γ by perturbation theory in PBE0, for the relaxed crystal, in its magnetic order. The force constants come from a coarser k-mesh than usual, on which soft polar vibrations come out too soft."], "by_quantity": ["birefringence: PBE0, of the electrons alone, at long wavelengths; in size", "refractive index: PBE0, of the electrons alone, at long wavelengths"], "in_general": "Perturbation theory gives the electronic permittivity and, except in most magnets, the Born charges. Where it can't take the ground state's functional, another stands in. Harmonic vibrations give the ions' part. Against measurements, r²SCAN's electronic permittivity was typically 5% off (HSE06's 2%), at worst 31% high or 66% low, and the top frequency 3%. Across 120 crystals, r²SCAN's static permittivity was typically 4% off below 20, and 21% above. Our DFT code gives the electrons' response and force constants. A repeat uses VASP. Our own scripts take slopes where runs give only forces or Berry phases, impose symmetry and sum rules, find the modes, and apply Gonze and Lee's formulas."}, "notes": ["Our DFT code calculated the response to a field and the vibrations at Γ by perturbation theory in PBE0, for the relaxed crystal, in its magnetic order. The force constants come from a coarser k-mesh than usual, on which soft polar vibrations come out too soft."], "values": {"electronic_permittivity": 5.08, "static_permittivity": 20.4, "refractive_index": 2.253, "birefringence": 0.171, "lowest_optical_vibration_at_Γ_in_cm⁻¹": 163, "highest_vibration_at_Γ_without_the_longitudinal_shift_in_cm⁻¹": 715, "highest_vibration_at_Γ_with_the_longitudinal_shift_in_cm⁻¹": 779}, "structure": {"cell": {"a": 5.057, "c": 13.895}, "sites": [["Co", "6c", 0, 0, 0.1435], ["Ti", "6c", 0, 0, 0.3547], ["O", "18f", 0.0172, 0.3722, 0.9212]], "relaxed_in": "PBE0", "starting_structure": "a measured one from the Crystallography Open Database"}, "notes_on_the_results": {"notes": ["Electronic permittivity ε∞, with the ions held: 5.33 in the plane of a and b and 4.57 along c, with a mean of 5.08. Well below the gap and above the vibrations, the mean gives a refractive index of 2.253, and the birefringence is 0.171, with the lower index for a field along c.", "Born charges in e, as means over directions: Co +2.45 (principal values +2.31, +2.31 and +2.74), Ti +5.11 (principal values +3.71, +5.81 and +5.81), O −2.52 (principal values −3.70, −2.46 and −1.40).", "Static permittivity, with the ions free and the cell held: 22.3 in the plane of a and b and 16.5 along c, with a mean of 20.4. Of the 15.3 that the ions add to the mean, 6.53 comes from the vibration at 297 cm⁻¹ (kinetic energy 75% O, 13% Ti and 12% Co), 2.95 from that at 229 cm⁻¹ (53% Co and 44% O) and 2.15 from that at 422 cm⁻¹ (92% O). The lowest vibration that adds 0.1 or more is at 229 cm⁻¹ (48% Co, 37% Ti and 14% O), and adds 0.70. The polar vibrations' mean frequency, weighted by what each adds and taken over inverse squares, is 303 cm⁻¹.", "Optical vibrations at Γ, without the longitudinal shift, run from 163 to 715 cm⁻¹, and number 27. The lowest one's kinetic energy is 88% Co and 11% Ti, and the highest one's 99% O. With the field that a long polar wave brings, the highest frequency in any direction is 779 cm⁻¹, and that vibration's kinetic energy is 68% O and 29% Ti."]}, "run_times": {"this_calculation": ["Our DFT code, PBE0 DFPT Γ-point phonons with their ground state (20 atoms, 25 k-points, spin-polarised): 51 min on 32 vCPUs (Intel Xeon).", "Our DFT code, PBE0 single point (20 atoms, 49 k-points, spin-polarised): 4.4 min on 16 vCPUs (Intel Xeon).", "Our DFT code, PBE0 DFPT permittivity and Born charges with their ground state (20 atoms, 49 k-points, spin-polarised): 17 min on 32 vCPUs (AMD EPYC).", "Together these used 38 vCPU-hours."]}}